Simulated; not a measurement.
{"formula": "NaZnAsO4·2H2O", "space_group": "P-1", "property": "relaxed structure and formation energy", "method": {"name": "r²SCAN", "program": "dft", "known_error": "On oxides and halides in our tests, it missed measured formation enthalpies by 0.07 eV per atom and volumes by 1% on average. Its competing phases and elements may have used any of our builds. Put on one zero, their energies agreed within 0.13 meV per atom in nine of ten, but about one magnetic run in fifty ended in another state."}, "notes": ["A learned potential took the relaxation's first steps, and DFT finished it. No distortion of lower symmetry was looked for, except any that an order of spins or orbitals brings, so the crystal may be unstable against one.", "The hull is built from a list of measured and predicted phases of these elements, in the same method. Most of those were relaxed by a learned potential and then loosely by DFT, which in a few left the potential's cell as it was.", "The formation energy leaves out zero-point energy, which matters with so much hydrogen.", "A label such as Na1 counts that element's sites, in the structure's order.", "Our list of phases has no other structure of this formula, so none was compared.", "The gap in r²SCAN is typically 20 to 30% too narrow, by our tests."], "structure": {"cell": {"a": 5.693, "b": 6.104, "c": 7.833, "alpha": 92.07, "beta": 92.41, "gamma": 91.27}, "sites": [["Na", "1a", 0, 0, 0], ["Na", "1e", 0.5, 0.5, 0], ["Zn", "2i", 0.1941, 0.2511, 0.6125], ["H", "2i", 0.0358, 0.4075, 0.1497], ["H", "2i", 0.2475, 0.2953, 0.2332], ["H", "2i", 0.3699, 0.89, 0.9696], ["H", "2i", 0.441, 0.8977, 0.1648], ["As", "2i", 0.3113, 0.7543, 0.6173], ["O", "2i", 0.1411, 0.7559, 0.4388], ["O", "2i", 0.1719, 0.322, 0.1203], ["O", "2i", 0.2541, 0.5347, 0.7393], ["O", "2i", 0.2706, 0.9855, 0.7445], ["O", "2i", 0.3357, 0.8252, 0.0777], ["O", "2i", 0.3992, 0.246, 0.4203]], "relaxed_in": "r²SCAN", "before_relaxation": {"source": "a calculated one from the Materials Project", "space_group": "P-1", "cell": {"a": 5.754, "b": 6.218, "c": 7.954, "alpha": 92.13, "beta": 91.44, "gamma": 91.38}, "sites": [["Na", "1a", 0, 0, 0], ["Na", "1e", 0.5, 0.5, 0], ["Zn", "2i", 0.1865, 0.2465, 0.6119], ["H", "2i", 0.0406, 0.4051, 0.1493], ["H", "2i", 0.2504, 0.2946, 0.2312], ["H", "2i", 0.3685, 0.889, 0.9739], ["H", "2i", 0.4376, 0.897, 0.1674], ["As", "2i", 0.3126, 0.7514, 0.6179], ["O", "2i", 0.1483, 0.7637, 0.4385], ["O", "2i", 0.1759, 0.3194, 0.1184], ["O", "2i", 0.2417, 0.5323, 0.7384], ["O", "2i", 0.2747, 0.9849, 0.7456], ["O", "2i", 0.333, 0.8245, 0.0815], ["O", "2i", 0.394, 0.2575, 0.4175]]}}, "values": {"formation_energy_eV_per_atom": -1.374, "energy_above_hull_meV_per_atom": 28, "cohesive_energy_eV_per_atom": 3.82, "band_gap_eV": 3.96, "gap_is_direct": false, "least_direct_gap_eV": 4.03, "density_g_per_cm3": 3.22, "volume_Å3_per_atom": 10.45, "magnetic_order": "none", "dimensions_of_bonding": 3, "is_polar": false, "nearest_neighbours_Å": {"H–O": 0.97, "As–O": 1.67, "Zn–O": 1.93, "Na–O": 2.28}, "neighbours": {"Na1 and Na2": "6 O at 2.28 to 2.58 Å [NaO₆ octahedron, uneven bonds, angles 71 to 109°]", "Zn": "4 O at 1.93 to 2.00 Å [ZnO₄ tetrahedron, angles 104 to 117°]", "H1, H3 and H4": "1 O at 0.97 to 0.98 Å, facing 1 O at 1.88 to 1.94 Å (O–H···O 151 to 156°)", "H2": "1 O at 0.99 Å, facing 1 O at 1.71 Å (O–H···O 175°)", "As": "4 O at 1.67 to 1.72 Å [AsO₄ tetrahedron, angles 106 to 113°]", "O1 and O6": "1 As at 1.67 to 1.69 Å and 1 Zn at 1.93 to 1.94 Å (As–O–Zn 135 to 139°)", "O2 and O5": "2 H at 0.97 to 0.99 Å (103 to 107° apart) and 2 Na at 2.28 to 2.39 Å (Na–O–Na 122 to 135°)", "O3 and O4": "1 As at 1.71 to 1.72 Å, 1 Zn at 1.98 to 2.00 Å (As–O–Zn 114 to 116°) and 1 Na at 2.45 to 2.58 Å"}, "shortest_distances_of_other_pairs_Å": {"Na–Zn": 3.65}, "lowest_mixture_of_other_formulas": [{"formula": "NaZnAsO4", "space_group": "P2_1/c", "share_of_atoms": 0.538, "formation_energy_eV_per_atom": -1.707, "structure_is_from": "the Materials Project"}, {"formula": "H2O", "space_group": "Cmc2_1", "share_of_atoms": 0.462, "formation_energy_eV_per_atom": -1.045, "structure_is_from": "the Materials Project"}], "energy_above_that_mixture_meV_per_atom": 28}, "notes_on_the_results": {"notes": ["Through its 6 O, each Na shares corners with 4 Na (Na–O–Na 122 to 135°), 2 Zn and 2 As. Through its 4 O, Zn shares corners with 2 Na and 4 As. Through its 4 O, As shares corners with 2 Na and 4 Zn.", "The formation energy is relative to bcc Na, hcp Zn, H₂ molecules, black As (not its usual form) and O₂ molecules.", "No moments survive from a start with parallel spins.", "The band gap is indirect, from a point near k = (0.49, −0.25, 0.11) to Γ. The least direct gap lies at Γ. Here k is in the reciprocal axes of the conventional cell."]}, "run_times": {"relaxation_and_ground_state": ["The learned potential PET-MAD, first guess at the structure, which DFT may not use (26 atoms): 12 s on 4 vCPUs (AMD EPYC).", "r²SCAN single point, 2 runs (26 atoms): 10 s (144 k-points) and 12 s (36 k-points, spin-polarised) on 16 vCPUs.", "r²SCAN relaxation (26 atoms, 36 k-points, 6 steps): 12 s on 16 vCPUs (Intel Xeon).", "r²SCAN single point with band energies, 2 runs (26 atoms, 36 k-points): 9 s (bands at 22 k-points) and 13 s (bands at 147 k-points) on 16 vCPUs (Intel Xeon).", "Together these used 16 vCPU-minutes."]}}